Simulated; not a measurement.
{"material": "amorphous SiO₂/largely crystalline HfO₂ with an oxide layer of 50% Gd and 50% La", "family": "dipole layers between amorphous silica and largely crystalline hafnia", "design": {"dopant": "La", "codopant": "Gd", "share": 50}, "added_cations_1e14_per_cm2": {"Gd": 3.63, "La": 3.63}, "method": "Learned potentials made this structure. NEP89 quenched the two films, and PET-MAD relaxed them, and then, with every mass set to 25 u, melted the middle of the stack at 5000 K, held it at 3200 K for 4.5 ps, cooled it to 1400 K in 9 ps and then to 100 K, and relaxed it. r²SCAN in VASP at 420 eV (PAW, Γ point, dipole correction) then relaxed it for up to 12 steps, towards 0.12 eV/Å. Atoms tagged 0 stayed where the potentials put them, and those tagged 2 moved as one body. A threshold shift is the vacuum step of a blank, which is the same stack with a layer of HfO₂, less this stack's. The learned potential is poor for open 4f shells, so it melted Y in place of Gd, and only the DFT relaxation tells the two apart. There Gd is trivalent, with its 4f electrons held in the core, so their levels are left out of the gap. Our DFT code has no PAW file of Eu, Gd or Yb with 4f in the core, so VASP calculated these cells. The undoped ones are our DFT code's.", "check_against_measurements": "This method missed its check: for six elements, differences between mean shifts were 0.32 V off, where 0.25 was allowed and predicting no change gives 0.44. That supports a large change's direction, and not its size. The other quantities are unchecked. Measured with Gd alone, in other stacks: about −0.35 V from a cap of unknown dose, though +0.11 V without the gate's silicon overlayer (Caraveo-Frescas et al., Applied Physics Letters, 2012).", "limits": "There is no silicon channel, gate metal or fixed charge, and the layer was put at the interface by hand. The potentials have no explicit long-range electrostatics. PET-MAD's energies favour large dipoles more than r²SCAN's do, so it probably exaggerates differences between layers. The slab's free faces can set its gap. The melt's height is fixed by an assumed volume for each oxide, which the added thickness mostly repeats.", "note": "This is one small glass. Its step scatters from glass to glass by 0.6 to 1.2 V, depending on the layer, so only the mean of many is a prediction. A state's shares are of its weight inside VASP's PAW spheres, and another division would give other shares.", "zero_of_the_shifts": "The blank only adds HfO₂ to HfO₂, which should shift nothing, yet its vacuum step lies 0.26 ± 0.05 V from that of the stack with no layer, for an unknown cause. So the zero of these shifts is unsure by about that much, and those from the blank were mostly more negative than the measured ones.", "threshold_shift_of_all_cells_V": {"mean": -0.617, "standard_error": 0.077, "cells": 128, "mean_from_the_stack_with_no_layer": -0.352}, "r2SCAN": {"vacuum_step_hafnia_less_silica_eV": -1.023, "slab_gap_eV": 4.434, "highest_filled_state_shares": {"Si": 0.0, "O": 0.91, "Hf": 0.01, "Gd": 0.05, "La": 0.02}, "lowest_empty_state_shares": {"Si": 0.0, "O": 0.15, "Hf": 0.84, "Gd": 0.01, "La": 0.01}, "threshold_shift_V": -0.81, "largest_force_left_eV_per_angstrom": 0.521, "dopants": {"Gd": {"effective_coordination_number": 5.97, "oxygen_bond_angstrom": 2.318, "share_of_its_oxygens_on_Si": 0.33, "share_of_its_oxygens_on_Hf": 0.56}, "La": {"effective_coordination_number": 5.28, "oxygen_bond_angstrom": 2.428, "share_of_its_oxygens_on_Si": 0.53, "share_of_its_oxygens_on_Hf": 0.47}}, "Si_O_Si_bridges": 42, "oxygens_on_one_Si": 12, "O_O_bonds": 0}, "structure_from_the_learned_potentials": {"cell_angstrom": [10.5, 10.5, 29.0], "elements": "Si O O O O Si O Si O O O O O O O O Si O O O O Si Si O Si Si Si Si O O O O O O O O O Si O O O Si Si O O O Si O Si Si Si Si O O Si O O O O O O O Si Si O O Si Si O Si O O Hf O O O Hf O O Hf O Hf Hf Hf O O O Hf Hf Hf O O O O O O O O O O O Hf O Hf Hf O O O Hf Hf O Hf O Hf O O O O O Hf Hf O O O O O Hf O O O O Hf Hf O Hf O O O O O O O Hf Hf O O O Gd O O O La Gd La La O Gd Gd O O O La O O", "tags": "11111001100110100000000001110111011111111100100110011011011010110000000121211111112121121212121212212222112111111121222221222111221221112222122211111111111111111111", "positions_angstrom": [[1.832, 8.59, 12.373], [6.064, 3.93, 11.514], [8.697, 10.205, 12.889], [2.299, 7.594, 11.196], [4.22, 0.102, 10.393], [8.188, 0.898, 6.736], [1.486, 5.811, 5.087], [3.848, 0.517, 11.924], [0.038, 6.308, 11.459], [5.612, 6.841, 7.083], [10.018, 4.666, 8.346], [8.236, 3.459, 9.788], [6.136, 10.263, 17.011], [2.063, 1.444, 7.707], [8.799, 9.163, 10.318], [3.98, 1.221, 5.758], [5.26, 0.381, 6.329], [0.76, 6.857, 7.402], [5.217, 0.581, 7.93], [10.128, 4.132, 5.84], [8.543, 2.496, 7.062], [6.962, 6.324, 7.882], [1.515, 7.2, 5.996], [6.756, 0.891, 5.924], [4.861, 9.972, 9.038], [1.635, 6.08, 11.169], [9.526, 2.492, 10.064], [9.346, 1.227, 12.741], [9.312, 0.175, 5.762], [2.877, 1.876, 11.812], [8.146, 5.352, 11.548], [2.276, 5.187, 12.301], [3.102, 7.544, 6.21], [0.283, 9.006, 12.107], [4.815, 0.709, 13.187], [2.75, 9.912, 12.491], [6.266, 9.383, 9.63], [10.171, 0.623, 16.485], [1.41, 0.497, 10.173], [10.108, 1.611, 8.826], [6.636, 5.493, 9.293], [5.618, 4.463, 13.042], [1.259, 4.335, 5.8], [4.125, 8.691, 8.345], [1.69, 5.618, 9.624], [7.865, 5.227, 7.016], [2.407, 1.551, 6.077], [8.512, 7.678, 12.51], [9.243, 6.182, 12.368], [0.943, 5.465, 8.223], [9.067, 4.085, 7.095], [7.753, 9.164, 9.058], [8.678, 2.03, 13.923], [0.387, 9.993, 7.626], [9.191, 9.014, 11.878], [0.571, 0.292, 17.858], [1.448, 0.438, 5.381], [8.89, 1.548, 11.222], [5.27, 6.062, 12.951], [7.754, 7.709, 8.315], [0.479, 2.972, 10.736], [8.077, 10.421, 8.081], [7.216, 4.549, 10.505], [1.343, 1.709, 11.335], [0.643, 8.482, 5.443], [5.111, 9.277, 6.004], [0.287, 9.986, 6.003], [4.492, 8.036, 6.888], [2.027, 2.975, 5.343], [0.948, 0.635, 8.627], [1.867, 4.512, 7.303], [0.498, 1.289, 12.685], [8.581, 9.668, 22.375], [8.953, 4.391, 18.191], [4.7, 9.661, 23.861], [6.072, 2.458, 19.598], [10.104, 0.839, 19.776], [6.112, 9.775, 19.735], [0.636, 0.109, 15.265], [2.303, 6.168, 18.32], [3.786, 4.535, 18.154], [5.068, 7.881, 19.826], [0.746, 0.906, 23.472], [2.33, 9.615, 18.548], [7.466, 0.919, 22.091], [8.895, 6.143, 20.164], [8.92, 7.906, 18.194], [5.998, 0.914, 23.485], [7.666, 6.179, 18.37], [3.338, 6.152, 22.381], [3.67, 7.917, 18.345], [1.892, 9.654, 23.899], [6.205, 6.199, 20.035], [4.701, 6.155, 23.862], [3.641, 6.127, 20.193], [1.893, 6.151, 23.899], [0.903, 9.673, 20.044], [7.146, 6.167, 23.913], [1.896, 2.652, 23.898], [3.374, 0.896, 18.462], [4.751, 4.411, 21.897], [0.749, 7.904, 23.476], [4.747, 0.909, 21.9], [0.748, 4.404, 23.475], [2.529, 2.85, 18.353], [2.12, 6.359, 16.23], [4.704, 2.663, 23.854], [6.825, 4.381, 14.163], [7.656, 2.789, 18.381], [10.226, 7.903, 19.777], [0.907, 6.166, 19.876], [4.85, 0.858, 19.845], [3.227, 2.622, 16.409], [10.312, 4.358, 19.723], [9.994, 0.918, 21.888], [3.613, 2.805, 20.187], [9.998, 7.913, 21.892], [4.751, 7.904, 21.903], [9.951, 9.668, 23.846], [5.997, 4.414, 23.487], [8.584, 6.167, 22.38], [9.914, 2.201, 16.526], [7.469, 7.916, 22.095], [7.146, 2.665, 23.907], [7.143, 9.665, 23.904], [6.338, 7.805, 18.094], [5.028, 4.512, 19.796], [3.609, 9.599, 20.272], [2.22, 0.904, 22.084], [9.952, 6.162, 23.854], [8.895, 2.748, 20.247], [8.582, 2.668, 22.376], [3.337, 9.655, 22.382], [8.842, 9.564, 20.21], [7.62, 9.57, 18.228], [1.107, 7.951, 18.117], [9.995, 4.416, 21.891], [2.224, 7.902, 22.091], [7.468, 4.421, 22.096], [2.22, 4.403, 22.085], [0.882, 2.453, 19.631], [9.954, 2.664, 23.848], [5.999, 7.911, 23.489], [3.336, 2.656, 22.377], [9.398, 5.782, 13.903], [8.872, 10.092, 16.387], [1.22, 4.415, 18.141], [5.193, 4.073, 16.186], [7.831, 6.0, 16.33], [6.258, 8.734, 14.772], [6.976, 2.632, 16.461], [6.96, 0.408, 14.912], [3.257, 5.918, 14.094], [8.897, 3.98, 15.414], [0.715, 8.117, 15.786], [6.358, 4.525, 18.193], [6.926, 6.724, 14.427], [4.872, 8.394, 16.445], [8.435, 0.929, 18.554], [2.881, 9.545, 16.383], [4.379, 3.846, 13.946], [2.776, 0.947, 14.951], [1.978, 7.837, 13.808], [4.965, 6.255, 15.665]]}, "structure_after_r2SCAN": {"cell_angstrom": [10.5, 10.5, 29.0], "elements": "Si O O O O Si O Si O O O O O O O O Si O O O O Si Si O Si Si Si Si O O O O O O O O O Si O O O Si Si O O O Si O Si Si Si Si O O Si O O O O O O O Si Si O O Si Si O Si O O Hf O O O Hf O O Hf O Hf Hf Hf O O O Hf Hf Hf O O O O O O O O O O O Hf O Hf Hf O O O Hf Hf O Hf O Hf O O O O O Hf Hf O O O O O Hf O O O O Hf Hf O Hf O O O O O O O Hf Hf O O O Gd O O O La Gd La La O Gd Gd O O O La O O", "tags": "11111001100110100000000001110111011111111100100110011011011010110000000121211111112121121212121212212222112111111121222221222111221221112222122211111111111111111111", "positions_angstrom": [[1.816, 8.519, 12.314], [6.015, 3.814, 11.338], [8.662, 10.095, 12.79], [2.338, 7.501, 11.174], [4.168, 0.119, 10.344], [8.188, 0.898, 6.736], [1.486, 5.811, 5.087], [3.799, 0.49, 11.875], [-0.011, 6.286, 11.211], [5.612, 6.841, 7.083], [10.018, 4.666, 8.346], [8.233, 3.432, 9.721], [6.013, 10.183, 16.794], [2.063, 1.444, 7.707], [8.798, 9.084, 10.271], [3.98, 1.221, 5.758], [5.26, 0.381, 6.329], [0.76, 6.857, 7.402], [5.217, 0.581, 7.93], [10.128, 4.132, 5.84], [8.543, 2.496, 7.062], [6.962, 6.324, 7.882], [1.515, 7.2, 5.996], [6.756, 0.891, 5.924], [4.861, 9.972, 9.038], [1.607, 6.02, 11.086], [9.502, 2.454, 9.985], [9.239, 1.128, 12.59], [9.312, 0.175, 5.762], [2.793, 1.827, 11.835], [8.119, 5.234, 11.58], [2.1, 5.038, 12.209], [3.102, 7.544, 6.21], [0.296, 8.945, 11.97], [4.792, 0.685, 13.104], [2.735, 9.844, 12.429], [6.265, 9.399, 9.642], [10.084, 0.337, 16.113], [1.357, 0.481, 10.177], [10.143, 1.648, 8.738], [6.652, 5.502, 9.285], [5.518, 4.352, 12.833], [1.259, 4.335, 5.8], [4.125, 8.691, 8.345], [1.778, 5.582, 9.558], [7.865, 5.227, 7.016], [2.407, 1.551, 6.077], [8.577, 7.56, 12.47], [9.315, 6.067, 12.263], [0.943, 5.465, 8.223], [9.067, 4.085, 7.095], [7.741, 9.161, 9.044], [8.442, 1.99, 13.637], [0.387, 9.993, 7.626], [9.207, 8.911, 11.811], [0.439, 0.06, 17.52], [1.448, 0.438, 5.381], [8.874, 1.393, 11.039], [5.157, 5.943, 12.704], [7.754, 7.709, 8.315], [0.406, 2.958, 10.737], [8.077, 10.421, 8.081], [7.21, 4.498, 10.447], [1.269, 1.693, 11.327], [0.643, 8.482, 5.443], [5.111, 9.277, 6.004], [0.287, 9.986, 6.003], [4.492, 8.036, 6.888], [2.027, 2.975, 5.343], [0.948, 0.635, 8.627], [1.867, 4.512, 7.303], [0.397, 1.248, 12.657], [8.562, 9.534, 22.001], [8.931, 4.222, 17.814], [4.682, 9.528, 23.487], [5.974, 2.33, 19.26], [10.07, 0.688, 19.409], [6.067, 9.643, 19.426], [0.464, -0.435, 14.956], [2.266, 6.039, 18.054], [3.754, 4.41, 17.84], [5.04, 7.77, 19.482], [0.728, 0.773, 23.098], [2.27, 9.474, 18.198], [7.447, 0.786, 21.718], [8.848, 6.0, 19.784], [8.899, 7.794, 17.844], [5.979, 0.78, 23.111], [7.634, 6.074, 18.025], [3.319, 6.019, 22.007], [3.605, 7.779, 18.044], [1.873, 9.521, 23.525], [6.152, 6.085, 19.685], [4.682, 6.022, 23.488], [3.601, 5.99, 19.855], [1.874, 6.018, 23.525], [0.849, 9.537, 19.716], [7.127, 6.034, 23.539], [1.877, 2.519, 23.524], [3.231, 0.785, 18.199], [4.732, 4.278, 21.523], [0.73, 7.771, 23.102], [4.728, 0.776, 21.526], [0.729, 4.271, 23.101], [2.479, 2.736, 18.063], [2.014, 6.165, 15.985], [4.685, 2.53, 23.48], [6.73, 4.294, 13.956], [7.591, 2.676, 18.136], [10.193, 7.782, 19.427], [0.851, 6.04, 19.572], [4.779, 0.708, 19.481], [3.156, 2.508, 16.147], [10.26, 4.233, 19.37], [9.975, 0.785, 21.514], [3.558, 2.69, 19.858], [9.979, 7.779, 21.518], [4.732, 7.77, 21.529], [9.932, 9.534, 23.472], [5.978, 4.281, 23.113], [8.565, 6.034, 22.006], [10.146, 1.942, 15.895], [7.45, 7.782, 21.721], [7.128, 2.532, 23.533], [7.124, 9.532, 23.53], [6.319, 7.697, 17.766], [4.993, 4.395, 19.457], [3.576, 9.463, 19.916], [2.201, 0.771, 21.71], [9.933, 6.029, 23.48], [8.836, 2.637, 19.901], [8.563, 2.535, 22.002], [3.318, 9.522, 22.008], [8.786, 9.439, 19.839], [7.569, 9.461, 17.907], [1.058, 7.792, 17.807], [9.976, 4.282, 21.517], [2.205, 7.769, 21.717], [7.449, 4.288, 21.722], [2.201, 4.27, 21.712], [0.796, 2.303, 19.248], [9.935, 2.53, 23.474], [5.98, 7.778, 23.116], [3.317, 2.522, 22.003], [9.665, 5.644, 13.754], [8.684, 9.956, 16.082], [1.185, 4.302, 17.862], [5.136, 3.886, 15.894], [7.911, 5.977, 16.012], [6.142, 8.676, 14.458], [6.984, 2.487, 16.203], [6.771, 0.377, 14.655], [3.123, 5.774, 13.974], [8.842, 3.81, 15.16], [0.37, 7.735, 15.543], [6.355, 4.412, 17.883], [6.796, 6.651, 14.148], [4.763, 8.325, 16.133], [8.421, 0.834, 18.185], [2.855, 9.54, 16.166], [4.29, 3.719, 13.707], [2.458, 0.842, 14.756], [1.902, 7.742, 13.724], [4.923, 6.135, 15.441]]}, "run_times": ["melt and quench of 2 cells with the learned potential PET-MAD, 64 runs (164 atoms): 2,233 to 5,214 s each on 4 vCPUs (AMD EPYC, Intel Xeon).", "r²SCAN relaxation in VASP, 128 runs (164 atoms): 1,324 to 6,794 s each on 16 vCPUs (AMD EPYC, Intel Xeon).", "HSE06 single point in VASP, 4 runs (164 atoms): 1,535 to 2,508 s each on 16 vCPUs (AMD EPYC)."]}